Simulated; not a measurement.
{"formula": "LuVO4", "space_group": "I4_1/amd", "property": "a calculation that gave no result", "of": "the paramagnet's gap, local moments and mass enhancement, from its d electrons' repulsion", "method": {"name": "DFT+DMFT, starting from the crystal as relaxed in r²SCAN", "program": "Quantum ESPRESSO 7.5", "settings": {"double_counting": "following", "kelvin": 600, "anion_u": true}, "in_general": "Dynamical mean-field theory solves open d shells' density–density repulsion by quantum Monte Carlo, without magnetic order, spin–orbit coupling or correlations between atoms. It starts from DFT, with a fixed U lowering anions' p levels. U is from linear response (±0.5 eV), and J 70% of the atom's. Gaps are mostly within 1 eV of measurement (Fe₂O₃'s is nearly doubled), γ within about threefold. Some Mott insulators stay metallic. Its bands are r²SCAN's, or PBEsol's if that loop fails, lets a d count run away or loses a high spin. In our tests its gaps on r²SCAN's and PBEsol's bands differed by up to about 0.8 eV, either way. On r²SCAN's its γ was lower in 9 of 10 metals, typically by 15%, and so further below measurement in 8. On r²SCAN's bands over a third of the high-spin oxides of Mn, Fe and Co didn't settle, and so got no values. On PBEsol's, the fluoride MnF₂'s gap is 2 to 4 eV too narrow. Quantum ESPRESSO gives the bands and U. TRIQS gives the orbitals and lattice sums, and w2dynamics the Monte Carlo, which TRIQS repeats. Our own scripts run the loop, fit the self-energy, and derive gaps, masses and γ."}, "notes": ["Its times may leave out other runs that it had begun."], "structure": {"origin_choice": 2, "cell": {"a": 7.016, "c": 6.215}, "sites": [["Lu", "4a", 0, 0.75, 0.125], ["V", "4b", 0, 0.25, 0.375], ["O", "16h", 0, 0.0631, 0.1996]], "relaxed_in": "r²SCAN", "starting_structure": "a measured one from the Crystallography Open Database"}, "notes_on_the_results": {"notes": ["In PBEsol without spin, the d shell of V has under 0.25 states in the nearest 1.5 eV of the filled bands or of the empty ones. That is this method's cut-off, so it finds no open shell to correlate."]}, "run_times": {"this_calculation": ["Quantum ESPRESSO, PBEsol ground state with its orbital projections (12 atoms): 33 s on 16 vCPUs (AMD EPYC)."]}}